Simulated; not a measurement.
{"formula": "Hf3FeRu4", "space_group": "P4/mmm", "property": "magnetic moments under pressure", "method": {"name": "r²SCAN, from cells of slightly less and more volume with the shape and atoms relaxed, at 0 K", "program": "dft", "known_error": "In our tests of r²SCAN on three strongly magnetic metals, the net moment's fall with pressure was within 12% of the measured one in two of them, but three times too small in YFe₂, and in 29 crystals whose d ln m/d ln V was 1 or more, another meta-GGA found no magnetic order in half, and typically differed by a factor of two in the rest."}, "notes": ["The values leave out spin–orbit coupling.", "The remaining notes are on the crystal's structure and ground state.", "r²SCAN puts the magnetic metals Cr, Fe and Co too low in energy beside many of their compounds, so one that has been made can seem unstable, most of all where that element is among its competing phases.", "r²SCAN can give a metal moments that are too large, or that the real one lacks, and can choose the wrong order."], "caution": "The crystal's structure or ground state is in some doubt; see the notes after the results.", "values": {"log_moment_slope_with_log_volume": 0.41, "hydrostatic_bulk_modulus_GPa": 210}, "structure": {"cell": {"a": 3.193, "c": 12.546}, "sites": [["Hf", "1a", 0, 0, 0], ["Hf", "2g", 0, 0, 0.2612], ["Fe", "1b", 0, 0, 0.5], ["Ru", "2h", 0.5, 0.5, 0.1286], ["Ru", "2h", 0.5, 0.5, 0.3861]], "relaxed_in": "r²SCAN", "starting_structure": "a calculated one from the Alexandria database"}, "ground_state": {"method": "r²SCAN", "program": "dft", "energy_above_hull_meV_per_atom": 36, "magnetic_order": "ferromagnetic", "kind_of_order_is_decided_in_this_method": false}, "notes_on_the_results": {"notes": ["With 2% less and more volume (steps of 0.02 in ln V), and the shape and atoms relaxed, in the same magnetic order, the pressure changes by +4.39 and −4.01 GPa, which is a bulk modulus of 210 GPa. Each 1% of volume changes a by 0.33% and c by 0.33%.", "The integral of the spin density's size, which is 0.64 μB per atom, changes by −0.81% when squeezed and by +0.82% when stretched, so d ln m/d ln V is 0.41. The net moment changes by −0.019 and +0.025 μB per formula unit.", "The remaining notes are on the crystal's structure and ground state.", "The magnetic order is undecided, since the lowest states are too close to rank with confidence."]}, "run_times": {"this_property": ["r²SCAN relaxation in a fixed cell, 5 runs (8 atoms, 676 k-points, spin-polarised): from 18 s (2 steps) to 31 s (3 steps) on 16 vCPUs (Intel Xeon), summing to 2.2 min."]}}